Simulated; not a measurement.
{"fragment": "HCl", "formula": "HCl", "face": "tetragonal WSi₂(112)", "about": "Part of a network of reactions for the thermal atomic layer deposition of WSi2 on itself. The slab was cut from the crystal at rev-vdW-DF2's lattice (a = 3.226, c = 7.858 Å), and is 8.4 Å thick, with its lowest 57% of atoms held and Si outermost. In rev-vdW-DF2 it had the lowest surface energy of 19 endings of 9 low-index faces that aren't polar, each in its smallest cell, at chemical potentials midway between those of the film's equilibria with its two neighbouring solids. In rev-vdW-DF2's tests of this slab with Cl, CO and an adatom, a finer k-mesh than the energies' moved an energy of adsorption by up to 0.005 eV (0.3%), a wider cell (where the site was the same) by 0.04 eV (2.4%), and more held layers by 0.09 eV (5.5%), where the percentages are of those energies' mean size. Its outer atoms shift off their symmetric places, in patterns that lie within 0.02 eV a cell of one another. The film is taken to be this form of the crystal, though it may grow in another, or be amorphous.", "method": "Plane-wave PAW DFT. rev-vdW-DF2 made the structures and vibrations, from starts that learned potentials proposed, and r²SCAN+rVV10, optB88-vdW and RPBE are single points on those structures. optB88-vdW is close kin to rev-vdW-DF2, so their agreement shows little, and RPBE has no dispersion, so it binds large fragments too weakly. A star marks what is adsorbed. Each fragment is alone in its cell on a clean face, where a film that grows is crowded and rough. Energies are electronic, with no zero-point energy unless they say so. The slab is W24Si60, with its lowest 48 atoms held, in a cell of 1.24 nm² by 25 Å, with a dipole correction. Its k-mesh is 2×2 shifted for structures and 3×3 for energies, which are extrapolated from a Gaussian smearing of 0.2 eV. Each energy had a search for lower electronic states. rev-vdW-DF2's also tested for a magnet, and the other methods have spin only where it found one. Free molecules and solids were relaxed in rev-vdW-DF2 too, in cells and meshes of their own, and each method has one cutoff for them and the slab. Atoms count as bonded within 1.22 times the sum of their covalent radii plus 0.1 Å, and hollows of different stacking aren't told apart. Wavenumbers are with the slab held still, so by the reduced mass the stretch of a bond to one of its atoms is too low, by up to about half where that atom is much the lighter.", "search": "The learned potential PET-MAD relaxed 32 starts, which were made by docking it at random sites. It then tried 16 changes to the lowest. Another learned potential relaxed 48 more starts. DFT relaxed 5 of the proposed structures.", "known_errors": ["Against 9 binding energies of H, O and small molecules on Ru, Rh and Ir, derived from measurements, the mean absolute error was 0.33 eV (29% of the mean size) in rev-vdW-DF2, 0.49 (43%) in r²SCAN+rVV10, 0.33 (29%) in optB88-vdW and 0.29 (25%) in RPBE. In rev-vdW-DF2, all of them were too strong. RPBE's error is mostly that of NH₃ and two alkanes, which it binds too weakly or not at all. In rev-vdW-DF2, 7 differences between them of over 0.2 eV (0.61 on average) were 25% off, and 100% had the right sign. So rev-vdW-DF2 missed our pass mark (0.2 eV and 25%, with differences under 50% off and 85% right in sign). Trends between faces are barely tested. No measured case had a halogen, a precursor or a large ligand, or was on Mo or a compound.", "A random 75 early fragments were searched again, about three times as hard and from another seed. In rev-vdW-DF2 that found a state over 0.1 eV lower (3% of a mean formation energy) in 6 of them, by at most 0.8 eV. The larger ones among them had had about 50 to 65 starts on PET-MAD, where later ones have 112."], "first_starts_that_became_something_else_on_PET-MAD": {"Cl* + H*": 2}, "adsorption_energy_eV": {"reaction": "HCl(g) → HCl*", "rev-vdW-DF2": -0.27, "r²SCAN+rVV10": -0.29, "optB88-vdW": -0.3, "RPBE": 0.02, "range": "0.32 eV, 145% of their mean size (0.03 eV without RPBE)", "signs": "too near zero to tell"}, "desorption": {"about": "Whole, by detailed balance with an ideal gas, assuming that every collision sticks with no barrier, on 15 sites a nm². It may react sooner. The adsorbate's atoms vibrate harmonically on a rigid slab, with imaginary modes and those under 50 cm⁻¹ raised to that, which understates the entropy of what is loosely bound.", "°C": [200, 300, 400], "rev-vdW-DF2_zero_point_change_on_adsorbing_eV": 0.02, "free_energy_of_adsorption_at_10_Pa_eV": {"rev-vdW-DF2": [0.69, 0.89, 1.08], "r²SCAN+rVV10": [0.68, 0.87, 1.06], "optB88-vdW": [0.66, 0.86, 1.05]}, "log10_rate_constant_per_s": {"rev-vdW-DF2": [11.5, 11.9, 12.1], "r²SCAN+rVV10": [11.3, 11.7, 12.0], "optB88-vdW": [11.2, 11.6, 11.9], "range": [0.3, 0.3, 0.2]}, "unbound_at_this_structure_or_too_weakly_bound_for_a_rate_in": ["RPBE"]}, "in_rev-vdW-DF2": {"bonded": "no bond to the slab", "bonds_to_the_slab_Å": "none, and the nearest contact is 2.59 Å", "own_bonds_Å": {"Cl1–H2": 1.31}, "bader_charge_e": -0.08, "bader_charges_e": {"Cl1": -0.34, "H2": 0.26}, "work_function_eV": {"clean": 4.63, "with_it": 4.89}, "largest_move_of_a_slab_atom_Å": 0.05, "wavenumbers_cm-1": "21 37 65 251 312 2506", "structure_Å": "Cl1 0.00 0.00 2.75; H2 0.38 -0.80 1.78"}, "run_times": ["a search for a fragment's poses with the learned potential PET-MAD (86 atoms): 154 s on 16 vCPUs (AMD EPYC).", "relaxations with a learned potential, and not DFT (86 atoms): 3 s on one shared H100.", "rev-vdW-DF2 relaxation of a slab, 6 runs (84 to 86 atoms): 26 to 157 s each on 16 vCPUs (AMD EPYC).", "rev-vdW-DF2 single point on a slab, with a search for lower electronic states, 3 runs (84 to 86 atoms): 16 to 290 s each on 16 vCPUs (AMD EPYC).", "r²SCAN+rVV10 single point on a slab, with a search for lower electronic states, 2 runs (84 to 86 atoms): 82 to 122 s each on 16 vCPUs (AMD EPYC).", "optB88-vdW single point on a slab, with a search for lower electronic states, 2 runs (84 to 86 atoms): 29 to 60 s each on 16 vCPUs (AMD EPYC).", "RPBE single point on a slab, with a search for lower electronic states, 2 runs (84 to 86 atoms): 19 to 36 s each on 16 vCPUs (AMD EPYC).", "rev-vdW-DF2 force constants of an adsorbate by finite differences in the DFT code (86 atoms): 198 s on 16 vCPUs (AMD EPYC)."]}